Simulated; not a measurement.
{"formula": "NaB(OH)4", "space_group": "P2_12_12_1", "property": "Raman spectrum", "method": {"name": "harmonic modes at Γ, from force constants, Born charges and Raman tensors by perturbation theory in r²SCAN, with Placzek's formula for a powder's areas at 532 nm and 300 K, off resonance", "program": "The DFT code, with our own scripts for the modes, their symmetries and their areas", "known_error": "In our tests on 40 insulators, half of 110 measured Raman lines were met within 1.4%, and nine in ten within 7%; the line of largest area was the one that is measured strongest in 8 of 10 crystals (whose spectra we took from memory), and no efficiency was set against a measured one."}, "notes": ["Strongest means of largest area. Widths aren't calculated, and a narrow line may stand taller.", "Only a few kinds of bond are examined in naming a mode's motion, so it may also stretch others.", "Polar modes are given at their transverse frequencies, with only the Raman area that is scattered within about 15 cm⁻¹ of those. Their longitudinal and oblique waves scatter at other frequencies, and are left out of the lines, the total and the shares.", "Stability away from Γ wasn't calculated.", "The remaining notes are on the crystal's structure and ground state.", "The gap in r²SCAN is typically 20 to 30% too narrow, by our tests."], "values": {"lines_allowed_by_symmetry": 117, "strongest_line_cm-1": 3286, "strongest_line_percent_of_area": 31, "strongest_line_efficiency_1e-9_per_cm_per_sr": 75, "total_efficiency_1e-9_per_cm_per_sr": 240, "lines": [{"frequency_cm-1": 67, "symmetry": "A", "area_percent_of_strongest": "<1", "kinetic_energy_and_motion": "O 63%, Na 28%"}, {"frequency_cm-1": 79, "symmetry": "B1", "area_percent_of_strongest": "<1", "kinetic_energy_and_motion": "O 75%; shifts H₄BO₄ groups"}, {"frequency_cm-1": 82, "symmetry": "B2", "area_percent_of_strongest": "<1", "kinetic_energy_and_motion": "O 47%, Na 46%"}, {"frequency_cm-1": 99, "symmetry": "A", "area_percent_of_strongest": "<1", "kinetic_energy_and_motion": "Na 64%, O 31%"}, {"frequency_cm-1": 99, "symmetry": "B3", "area_percent_of_strongest": "<1", "kinetic_energy_and_motion": "O 77%; turns H₄BO₄ groups"}, {"frequency_cm-1": 107, "symmetry": "B1", "area_percent_of_strongest": 1, "kinetic_energy_and_motion": "O 58%, Na 29%"}, {"frequency_cm-1": 127, "symmetry": "A", "area_percent_of_strongest": "<1", "kinetic_energy_and_motion": "O 74%; shifts H₄BO₄ groups"}, {"frequency_cm-1": 134, "symmetry": "B3", "area_percent_of_strongest": "<1", "kinetic_energy_and_motion": "O 86%; turns H₄BO₄ groups"}, {"frequency_cm-1": 136, "symmetry": "A", "area_percent_of_strongest": "<1", "kinetic_energy_and_motion": "O 53%, Na 38%"}, {"frequency_cm-1": 141, "symmetry": "B2", "area_percent_of_strongest": "<1", "kinetic_energy_and_motion": "Na 59%, O 38%"}, {"frequency_cm-1": 150, "symmetry": "B2", "area_percent_of_strongest": 1, "kinetic_energy_and_motion": "O 70%, Na 19%"}, {"frequency_cm-1": 158, "symmetry": "B3", "area_percent_of_strongest": "<1", "kinetic_energy_and_motion": "Na 52%, O 40%"}, {"frequency_cm-1": 164, "symmetry": "B1", "area_percent_of_strongest": "<1", "kinetic_energy_and_motion": "O 69%, Na 21%"}, {"frequency_cm-1": 169, "symmetry": "B1", "area_percent_of_strongest": "<1", "kinetic_energy_and_motion": "O 53%, Na 43%"}, {"frequency_cm-1": 171, "symmetry": "B2", "area_percent_of_strongest": "<1", "kinetic_energy_and_motion": "O 68%, Na 22%"}, {"frequency_cm-1": 173, "symmetry": "B3", "area_percent_of_strongest": "<1", "kinetic_energy_and_motion": "O 62%, Na 29%"}, {"frequency_cm-1": 180, "symmetry": "A", "area_percent_of_strongest": 2, "kinetic_energy_and_motion": "O 74%"}, {"frequency_cm-1": 190, "symmetry": "B2", "area_percent_of_strongest": "<1", "kinetic_energy_and_motion": "O 56%, Na 32%"}, {"frequency_cm-1": 197, "symmetry": "A", "area_percent_of_strongest": "<1", "kinetic_energy_and_motion": "O 50%, Na 44%"}, {"frequency_cm-1": 223, "symmetry": "B3", "area_percent_of_strongest": "<1", "kinetic_energy_and_motion": "O 56%, Na 36%"}, {"frequency_cm-1": 225, "symmetry": "B1", "area_percent_of_strongest": "<1", "kinetic_energy_and_motion": "O 54%, Na 42%"}, {"frequency_cm-1": 230, "symmetry": "B2", "area_percent_of_strongest": "<1", "kinetic_energy_and_motion": "O 50%, Na 48%"}, {"frequency_cm-1": 231, "symmetry": "A", "area_percent_of_strongest": 1, "kinetic_energy_and_motion": "O 77%"}, {"frequency_cm-1": 235, "symmetry": "B2", "area_percent_of_strongest": "<1", "kinetic_energy_and_motion": "O 72%, Na 16%; turns H₄BO₄ groups"}, {"frequency_cm-1": 235, "symmetry": "A", "area_percent_of_strongest": "<1", "kinetic_energy_and_motion": "Na 47%, O 47%"}, {"frequency_cm-1": 238, "symmetry": "B1", "area_percent_of_strongest": "<1", "kinetic_energy_and_motion": "O 53%, Na 43%"}, {"frequency_cm-1": 247, "symmetry": "B3", "area_percent_of_strongest": "<1", "kinetic_energy_and_motion": "O 47%, Na 43%"}, {"frequency_cm-1": 259, "symmetry": "A", "area_percent_of_strongest": "<1", "kinetic_energy_and_motion": "O 56%, Na 34%"}, {"frequency_cm-1": 259, "symmetry": "B1", "area_percent_of_strongest": "<1", "kinetic_energy_and_motion": "O 85%; turns H₄BO₄ groups"}, {"frequency_cm-1": 266, "symmetry": "B1", "area_percent_of_strongest": "<1", "kinetic_energy_and_motion": "Na 70%, O 25%"}, {"frequency_cm-1": 266, "symmetry": "B3", "area_percent_of_strongest": "<1", "kinetic_energy_and_motion": "Na 71%, O 26%"}, {"frequency_cm-1": 267, "symmetry": "B2", "area_percent_of_strongest": "<1", "kinetic_energy_and_motion": "O 66%, Na 30%"}, {"frequency_cm-1": 275, "symmetry": "B3", "area_percent_of_strongest": "<1", "kinetic_energy_and_motion": "O 72%, Na 20%; turns H₄BO₄ groups"}, {"frequency_cm-1": 363, "symmetry": "A", "area_percent_of_strongest": "<1", "kinetic_energy_and_motion": "O 80%, H 18%; bends H₄BO₄ groups"}, {"frequency_cm-1": 383, "symmetry": "B1", "area_percent_of_strongest": 3, "kinetic_energy_and_motion": "O 70%, H 26%; bends H₄BO₄ groups"}, {"frequency_cm-1": 386, "symmetry": "B3", "area_percent_of_strongest": "<1", "kinetic_energy_and_motion": "O 87%; bends H₄BO₄ groups"}, {"frequency_cm-1": 392, "symmetry": "A", "area_percent_of_strongest": "<1", "kinetic_energy_and_motion": "O 82%; bends H₄BO₄ groups"}, {"frequency_cm-1": 392, "symmetry": "B2", "area_percent_of_strongest": "<1", "kinetic_energy_and_motion": "O 64%, H 32%; bends H₄BO₄ groups"}, {"frequency_cm-1": 406, "symmetry": "B2", "area_percent_of_strongest": "<1", "kinetic_energy_and_motion": "O 88%; bends H₄BO₄ groups"}, {"frequency_cm-1": 434, "symmetry": "B3", "area_percent_of_strongest": "<1", "kinetic_energy_and_motion": "O 85%; bends H₄BO₄ groups"}, {"frequency_cm-1": 435, "symmetry": "B1", "area_percent_of_strongest": 6, "kinetic_energy_and_motion": "O 74%, H 24%; bends H₄BO₄ groups"}, {"frequency_cm-1": 478, "symmetry": "B2", "area_percent_of_strongest": "<1", "kinetic_energy_and_motion": "H 53%, O 44%; bends H₄BO₄ groups"}, {"frequency_cm-1": 484, "symmetry": "A", "area_percent_of_strongest": "<1", "kinetic_energy_and_motion": "H 72%, O 26%; bends H₄BO₄ groups"}, {"frequency_cm-1": 497, "symmetry": "B3", "area_percent_of_strongest": "<1", "kinetic_energy_and_motion": "H 64%, O 31%; bends H₄BO₄ groups"}, {"frequency_cm-1": 507, "symmetry": "B1", "area_percent_of_strongest": 2, "kinetic_energy_and_motion": "O 57%, H 37%; bends H₄BO₄ groups"}, {"frequency_cm-1": 521, "symmetry": "B1", "area_percent_of_strongest": "<1", "kinetic_energy_and_motion": "O 80%; bends H₄BO₄ groups"}, {"frequency_cm-1": 524, "symmetry": "A", "area_percent_of_strongest": "<1", "kinetic_energy_and_motion": "O 80%; bends H₄BO₄ groups"}, {"frequency_cm-1": 525, "symmetry": "B2", "area_percent_of_strongest": "<1", "kinetic_energy_and_motion": "O 77%, H 15%; bends H₄BO₄ groups"}, {"frequency_cm-1": 527, "symmetry": "B3", "area_percent_of_strongest": "<1", "kinetic_energy_and_motion": "O 77%; bends H₄BO₄ groups"}, {"frequency_cm-1": 529, "symmetry": "B3", "area_percent_of_strongest": "<1", "kinetic_energy_and_motion": "O 71%, H 22%; bends H₄BO₄ groups"}, {"frequency_cm-1": 529, "symmetry": "B1", "area_percent_of_strongest": 1, "kinetic_energy_and_motion": "O 67%, H 28%; bends H₄BO₄ groups"}, {"frequency_cm-1": 538, "symmetry": "B2", "area_percent_of_strongest": "<1", "kinetic_energy_and_motion": "O 75%, H 17%; bends H₄BO₄ groups"}, {"frequency_cm-1": 540, "symmetry": "A", "area_percent_of_strongest": "<1", "kinetic_energy_and_motion": "O 86%; bends H₄BO₄ groups"}, {"frequency_cm-1": 546, "symmetry": "B1", "area_percent_of_strongest": "<1", "kinetic_energy_and_motion": "O 76%, H 18%; bends H₄BO₄ groups"}, {"frequency_cm-1": 548, "symmetry": "B3", "area_percent_of_strongest": "<1", "kinetic_energy_and_motion": "O 76%, H 20%; bends H₄BO₄ groups"}, {"frequency_cm-1": 560, "symmetry": "B2", "area_percent_of_strongest": "<1", "kinetic_energy_and_motion": "O 84%; bends H₄BO₄ groups"}, {"frequency_cm-1": 563, "symmetry": "A", "area_percent_of_strongest": 1, "kinetic_energy_and_motion": "O 82%; bends H₄BO₄ groups"}, {"frequency_cm-1": 741, "symmetry": "B1", "area_percent_of_strongest": "<1", "kinetic_energy_and_motion": "O 85%; stretches B–O symmetrically"}, {"frequency_cm-1": 743, "symmetry": "B2", "area_percent_of_strongest": "<1", "kinetic_energy_and_motion": "O 66%, H 33%; stretches B–O symmetrically"}, {"frequency_cm-1": 749, "symmetry": "B3", "area_percent_of_strongest": "<1", "kinetic_energy_and_motion": "O 93%; stretches B–O symmetrically"}, {"frequency_cm-1": 753, "symmetry": "A", "area_percent_of_strongest": 20, "kinetic_energy_and_motion": "O 83%, H 17%; stretches B–O symmetrically"}, {"frequency_cm-1": 755, "symmetry": "A", "area_percent_of_strongest": 2, "kinetic_energy_and_motion": "H 80%, O 19%; bends H₄BO₄ groups"}, {"frequency_cm-1": 755, "symmetry": "B2", "area_percent_of_strongest": "<1", "kinetic_energy_and_motion": "H 65%, O 32%; bends H₄BO₄ groups"}, {"frequency_cm-1": 761, "symmetry": "B3", "area_percent_of_strongest": "<1", "kinetic_energy_and_motion": "H 87%; bends H₄BO₄ groups"}, {"frequency_cm-1": 790, "symmetry": "B1", "area_percent_of_strongest": "<1", "kinetic_energy_and_motion": "H 85%; bends H₄BO₄ groups"}, {"frequency_cm-1": 842, "symmetry": "B1", "area_percent_of_strongest": "<1", "kinetic_energy_and_motion": "H 85%; bends H₄BO₄ groups"}, {"frequency_cm-1": 843, "symmetry": "A", "area_percent_of_strongest": "<1", "kinetic_energy_and_motion": "H 90%; bends H₄BO₄ groups"}, {"frequency_cm-1": 851, "symmetry": "B3", "area_percent_of_strongest": "<1", "kinetic_energy_and_motion": "H 84%; bends H₄BO₄ groups"}, {"frequency_cm-1": 876, "symmetry": "B3", "area_percent_of_strongest": "<1", "kinetic_energy_and_motion": "H 56%, B 24%, O 20%; bends H₄BO₄ groups"}, {"frequency_cm-1": 882, "symmetry": "B2", "area_percent_of_strongest": "<1", "kinetic_energy_and_motion": "H 64%, B 22%; bends H₄BO₄ groups"}, {"frequency_cm-1": 893, "symmetry": "B1", "area_percent_of_strongest": "<1", "kinetic_energy_and_motion": "H 38%, B 38%, O 23%; stretches B–O antisymmetrically"}, {"frequency_cm-1": 900, "symmetry": "A", "area_percent_of_strongest": 1, "kinetic_energy_and_motion": "H 63%, B 23%; bends H₄BO₄ groups"}, {"frequency_cm-1": 917, "symmetry": "B2", "area_percent_of_strongest": "<1", "kinetic_energy_and_motion": "B 42%, H 33%, O 25%; stretches B–O antisymmetrically"}, {"frequency_cm-1": 919, "symmetry": "B2", "area_percent_of_strongest": "<1", "kinetic_energy_and_motion": "H 61%, B 28%; bends H₄BO₄ groups"}, {"frequency_cm-1": 923, "symmetry": "A", "area_percent_of_strongest": "<1", "kinetic_energy_and_motion": "B 59%, O 23%, H 17%; stretches B–O antisymmetrically"}, {"frequency_cm-1": 925, "symmetry": "B3", "area_percent_of_strongest": "<1", "kinetic_energy_and_motion": "B 53%, H 29%, O 19%; stretches B–O antisymmetrically"}, {"frequency_cm-1": 940, "symmetry": "A", "area_percent_of_strongest": "<1", "kinetic_energy_and_motion": "H 44%, B 41%, O 15%"}, {"frequency_cm-1": 949, "symmetry": "B1", "area_percent_of_strongest": "<1", "kinetic_energy_and_motion": "B 51%, H 29%, O 20%; stretches B–O antisymmetrically"}, {"frequency_cm-1": 959, "symmetry": "A", "area_percent_of_strongest": 2, "kinetic_energy_and_motion": "B 58%, O 23%, H 18%; stretches B–O antisymmetrically"}, {"frequency_cm-1": 961, "symmetry": "B3", "area_percent_of_strongest": "<1", "kinetic_energy_and_motion": "H 55%, B 33%; bends H₄BO₄ groups"}, {"frequency_cm-1": 970, "symmetry": "B1", "area_percent_of_strongest": "<1", "kinetic_energy_and_motion": "B 50%, O 25%, H 25%; stretches B–O antisymmetrically"}, {"frequency_cm-1": 971, "symmetry": "B2", "area_percent_of_strongest": "<1", "kinetic_energy_and_motion": "H 49%, B 35%, O 16%"}, {"frequency_cm-1": 982, "symmetry": "B3", "area_percent_of_strongest": "<1", "kinetic_energy_and_motion": "B 57%, O 25%, H 18%; stretches B–O antisymmetrically"}, {"frequency_cm-1": 1012, "symmetry": "B1", "area_percent_of_strongest": "<1", "kinetic_energy_and_motion": "H 59%, B 32%; bends H₄BO₄ groups"}, {"frequency_cm-1": 1015, "symmetry": "B2", "area_percent_of_strongest": "<1", "kinetic_energy_and_motion": "B 48%, H 38%"}, {"frequency_cm-1": 1130, "symmetry": "A", "area_percent_of_strongest": 2, "kinetic_energy_and_motion": "H 71%, B 20%; bends H₄BO₄ groups"}, {"frequency_cm-1": 1130, "symmetry": "B1", "area_percent_of_strongest": "<1", "kinetic_energy_and_motion": "H 72%, B 17%; bends H₄BO₄ groups"}, {"frequency_cm-1": 1143, "symmetry": "B2", "area_percent_of_strongest": "<1", "kinetic_energy_and_motion": "H 76%; bends H₄BO₄ groups"}, {"frequency_cm-1": 1148, "symmetry": "B3", "area_percent_of_strongest": "<1", "kinetic_energy_and_motion": "H 68%, B 22%; bends H₄BO₄ groups"}, {"frequency_cm-1": 1203, "symmetry": "A", "area_percent_of_strongest": 2, "kinetic_energy_and_motion": "H 86%; bends H₄BO₄ groups"}, {"frequency_cm-1": 1230, "symmetry": "B2", "area_percent_of_strongest": "<1", "kinetic_energy_and_motion": "H 78%; bends H₄BO₄ groups"}, {"frequency_cm-1": 1268, "symmetry": "B1", "area_percent_of_strongest": "<1", "kinetic_energy_and_motion": "H 80%; bends H₄BO₄ groups"}, {"frequency_cm-1": 1269, "symmetry": "B3", "area_percent_of_strongest": "<1", "kinetic_energy_and_motion": "H 77%; bends H₄BO₄ groups"}, {"frequency_cm-1": 1270, "symmetry": "A", "area_percent_of_strongest": 2, "kinetic_energy_and_motion": "H 84%; bends H₄BO₄ groups"}, {"frequency_cm-1": 1279, "symmetry": "B3", "area_percent_of_strongest": "<1", "kinetic_energy_and_motion": "H 77%, B 16%; bends H₄BO₄ groups"}, {"frequency_cm-1": 1292, "symmetry": "B2", "area_percent_of_strongest": "<1", "kinetic_energy_and_motion": "H 82%; bends H₄BO₄ groups"}, {"frequency_cm-1": 1293, "symmetry": "B1", "area_percent_of_strongest": "<1", "kinetic_energy_and_motion": "H 77%, B 17%; bends H₄BO₄ groups"}, {"frequency_cm-1": 1309, "symmetry": "B3", "area_percent_of_strongest": "<1", "kinetic_energy_and_motion": "H 90%; bends H₄BO₄ groups"}, {"frequency_cm-1": 1310, "symmetry": "A", "area_percent_of_strongest": "<1", "kinetic_energy_and_motion": "H 81%; bends H₄BO₄ groups"}, {"frequency_cm-1": 1328, "symmetry": "B1", "area_percent_of_strongest": "<1", "kinetic_energy_and_motion": "H 86%; bends H₄BO₄ groups"}, {"frequency_cm-1": 1339, "symmetry": "B2", "area_percent_of_strongest": "<1", "kinetic_energy_and_motion": "H 73%, B 19%; bends H₄BO₄ groups"}, {"frequency_cm-1": 3284, "symmetry": "B2", "area_percent_of_strongest": 15, "kinetic_energy_and_motion": "H 94%; stretches O–H"}, {"frequency_cm-1": 3286, "symmetry": "A", "area_percent_of_strongest": 100, "kinetic_energy_and_motion": "H 94%; stretches O–H"}, {"frequency_cm-1": 3301, "symmetry": "B1", "area_percent_of_strongest": "<1", "kinetic_energy_and_motion": "H 94%; stretches O–H"}, {"frequency_cm-1": 3352, "symmetry": "B3", "area_percent_of_strongest": 2, "kinetic_energy_and_motion": "H 94%; stretches O–H"}, {"frequency_cm-1": 3406, "symmetry": "B3", "area_percent_of_strongest": 6, "kinetic_energy_and_motion": "H 94%; stretches O–H"}, {"frequency_cm-1": 3412, "symmetry": "A", "area_percent_of_strongest": 41, "kinetic_energy_and_motion": "H 94%; stretches O–H"}, {"frequency_cm-1": 3412, "symmetry": "B1", "area_percent_of_strongest": "<1", "kinetic_energy_and_motion": "H 94%; stretches O–H"}, {"frequency_cm-1": 3418, "symmetry": "B2", "area_percent_of_strongest": 1, "kinetic_energy_and_motion": "H 94%; stretches O–H"}, {"frequency_cm-1": 3463, "symmetry": "A", "area_percent_of_strongest": 5, "kinetic_energy_and_motion": "H 94%; stretches O–H"}, {"frequency_cm-1": 3467, "symmetry": "B3", "area_percent_of_strongest": 20, "kinetic_energy_and_motion": "H 94%; stretches O–H"}, {"frequency_cm-1": 3502, "symmetry": "B1", "area_percent_of_strongest": 10, "kinetic_energy_and_motion": "H 94%; stretches O–H"}, {"frequency_cm-1": 3507, "symmetry": "B2", "area_percent_of_strongest": 3, "kinetic_energy_and_motion": "H 94%; stretches O–H"}, {"frequency_cm-1": 3745, "symmetry": "A", "area_percent_of_strongest": 38, "kinetic_energy_and_motion": "H 94%; stretches O–H"}, {"frequency_cm-1": 3745, "symmetry": "B3", "area_percent_of_strongest": "<1", "kinetic_energy_and_motion": "H 94%; stretches O–H"}, {"frequency_cm-1": 3749, "symmetry": "B2", "area_percent_of_strongest": 2, "kinetic_energy_and_motion": "H 94%; stretches O–H"}, {"frequency_cm-1": 3749, "symmetry": "B1", "area_percent_of_strongest": 3, "kinetic_energy_and_motion": "H 94%; stretches O–H"}], "optical_modes_by_where_symmetry_allows_them": {"Raman": "30A", "Raman and infrared": "29B1 + 29B2 + 29B3"}, "mean_electronic_permittivity": 2.28}, "structure": {"cell": {"a": 5.328, "b": 6.484, "c": 9.432}, "sites": [["Na", "4a", 0.0433, 0.2206, 0.2286], ["H", "4a", 0.0053, 0.7311, 0.7836], ["H", "4a", 0.1578, 0.2174, 0.9377], ["H", "4a", 0.1799, 0.8985, 1.0018], ["H", "4a", 0.2166, 0.445, 0.5932], ["B", "4a", 0.0234, 0.5092, 0.9399], ["O", "4a", 0.1025, 0.7009, 0.8699], ["O", "4a", 0.1089, 0.5157, 0.0893], ["O", "4a", 0.1341, 0.3279, 0.8681], ["O", "4a", 0.2467, 0.0108, 0.0599]], "relaxed_in": "r²SCAN", "starting_structure": "a calculated one from the Open Quantum Materials Database"}, "ground_state": {"method": "r²SCAN", "program": "dft", "energy_above_hull_meV_per_atom": 0, "magnetic_order": "none"}, "notes_on_the_results": {"notes": ["In the vibration at 3286 cm⁻¹, with the largest move of an atom taken as 0.1 Å, the first-order changes of length include 0.00 to +0.11 Å for O–H (0.97 to 0.98 Å long).", "For the three strongest lines, the sites with at least 15% of the kinetic energy are: H1 (83%) in the A line at 3286 cm⁻¹; H2 (73%) in the A line at 3412 cm⁻¹; H4 (94%) in the A line at 3745 cm⁻¹. An element's sites are numbered in the structure's order."]}, "run_times": {"this_property": ["r²SCAN DFPT Γ-point phonons, permittivity and Born charges with their ground state (40 atoms, 36 k-points, further k-points of its own for the field's response): 2.0 min on 16 vCPUs (Intel Xeon).", "r²SCAN DFPT Raman tensors and χ⁽²⁾ with their ground state (40 atoms, 18 k-points, 48-point k-mesh for the density and further k-points of its own for the field's response): 66 s on 16 vCPUs (Intel Xeon).", "Together these used 50 vCPU-minutes."]}}